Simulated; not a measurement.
{"formula": "Ti2TaPt", "space_group": "Ama2", "property": "magnetic moments under pressure", "method": {"name": "r²SCAN, from cells of slightly less and more volume with the shape and atoms relaxed, at 0 K", "program": "dft", "known_error": "In our tests of r²SCAN on three strongly magnetic metals, the net moment's fall with pressure was within 12% of the measured one in two of them, but three times too small in YFe₂, and in 29 crystals whose d ln m/d ln V was 1 or more, another meta-GGA found no magnetic order in half, and typically differed by a factor of two in the rest."}, "notes": ["The values leave out spin–orbit coupling."], "caution": "The crystal's structure or ground state is in some doubt; see the notes after the results.", "structure": {"cell": {"a": 5.056, "b": 7.178, "c": 7.163}, "sites": [["Ti", "4a", 0, 0, 0], ["Ti", "4b", 0.25, 0.1234, 0.3703], ["Ta", "4b", 0.25, 0.3742, 0.1197], ["Pt", "4b", 0.25, 0.2487, 0.7473]], "relaxed_in": "r²SCAN", "starting_structure": "a calculated one from the Open Quantum Materials Database"}, "values": {"log_moment_slope_with_log_volume": 5.9, "hydrostatic_bulk_modulus_GPa": 193}, "ground_state": {"method": "r²SCAN", "program": "dft", "energy_above_hull_meV_per_atom": 0, "magnetic_order": "antiferromagnetic", "kind_of_order_is_decided_in_this_method": false}, "notes_on_the_results": {"notes": ["With 2% less and more volume (steps of 0.02 in ln V), and the shape and atoms relaxed, in the same magnetic order, the pressure changes by +4.04 and −3.70 GPa, which is a bulk modulus of 193 GPa. Each 1% of volume changes a by 0.35%, b by 0.32% and c by 0.33%.", "The integral of the spin density's size, which is 0.07 μB per atom, changes by −12.24% when squeezed and by +11.36% when stretched, so d ln m/d ln V is 5.90.", "The remaining notes are on the crystal's structure and ground state.", "The magnetic order is undecided, since the lowest states are too close to rank with confidence. Only some starts reach its moments, and DFT often gives such a metal moments that the real one lacks, so this one's may not be real."]}, "run_times": {"this_property": ["r²SCAN relaxation in a fixed cell, 7 runs (16 atoms, 7×7×7 k-mesh, spin-polarised): from 1.9 min (2 steps) to 2.8 min (3 steps) on 16 vCPUs (AMD EPYC), summing to 17 min."]}}